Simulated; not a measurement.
{"formula": "Ca2Ni3GaSi4", "space_group": "P-4m2", "property": "orbital make-up of the electronic states", "method": {"name": "r²SCAN, with Löwdin's projections of the states", "program": "our DFT code", "known_error": "In our tests on 61 crystals, our DFT code and VASP agreed within 0.05 eV on a centre and 1 point on a share nine times in ten, but another choice of orbitals often changes a share by 10 to 60% of itself, and typically moves a centre by 0.1 eV, or by 0.3 for an early metal's d and 0.7 for a metal's p."}, "notes": ["Our DFT code projects the states on free atoms' orbitals, made orthogonal by Löwdin's method, and our own script averages over energy, so counts and shares are approximate.", "A shell's centre is the mean energy of the middle 80% of its filled states, over all its element's atoms, and its marks are the means around their 10% and 90% points. Its count includes its share of the bonds, so a formally empty shell has one too.", "Energies are from the Fermi level, and states are counted down to −12 eV, or −17 for Ga 4s, Ga 4p and Si 3p. A shell may have gaps between its marks, so its centre is a mean and needn't be a level. Weight in a distant band can pull a mark far out, and the centre too.", "Densities of states are of both spins, and are converged to about 5%, except beside narrow peaks and in dips. Those at the Fermi level are averaged over about 0.1 eV, so beside a steep edge they take in its tail.", "The rest of the states lies in shells that aren't named, such as most elements' outer s, or in no orbital, as between the atoms. Most metals' empty p shells aren't projected on, so their neighbours' counts and shares take in part of that weight.", "The empty d shell of Ca is projected on for the shares, and not for the counts.", "The d shell of Ca is wide enough to take in part of the neighbours' states, so its weight at the Fermi level can be too high."], "structure": {"cell": {"a": 3.959, "c": 9.894}, "sites": [["Ca", "2g", 0, 0.5, 0.2578], ["Ni", "1a", 0, 0, 0], ["Ni", "2g", 0, 0.5, 0.6209], ["Ga", "1b", 0.5, 0.5, 0], ["Si", "1c", 0.5, 0.5, 0.5], ["Si", "1d", 0, 0, 0.5], ["Si", "2g", 0, 0.5, 0.8533]], "relaxed_in": "r²SCAN", "starting_structure": "a calculated one from the Alexandria database"}, "values": {"filled_shells": {"Ni 3d": {"electrons_per_atom": 8.9, "centre_eV": -2.25, "lower_mark_eV": -3.7, "upper_mark_eV": -1.0}, "Ga 4s": {"electrons_per_atom": 1.0, "centre_eV": -7.89, "lower_mark_eV": -10.9, "upper_mark_eV": -3.1}, "Ga 4p": {"electrons_per_atom": 2.5, "centre_eV": -4.5, "lower_mark_eV": -8.9, "upper_mark_eV": -1.1}, "Si 3p": {"electrons_per_atom": 3.2, "centre_eV": -3.43, "lower_mark_eV": -7.1, "upper_mark_eV": -0.7}}, "states_at_the_fermi_level_per_eV_per_atom": 0.38, "mean_states_per_eV_per_atom_in_ranges_from_the_fermi_level": {"−1.5 to 0 eV": 0.66, "−0.3 to 0 eV": 0.41, "0 to 0.3 eV": 0.33, "0 to 1.5 eV": 0.28}, "shares_at_the_fermi_level_percent": {"Si 3p": 36, "Ni 3d": 33, "Ca 3d": 15, "Ga 4p": 4, "the rest": 13}, "states_at_the_fermi_level_per_eV_per_atom_of_its_element": {"Ca 3d": 0.28, "Ni 3d": 0.42, "Ga 4s": 0.017, "Ga 4p": 0.15, "Si 3p": 0.34}}, "ground_state": {"method": "r²SCAN", "program": "our DFT code", "energy_above_hull_meV_per_atom": 21, "magnetic_order": "none"}, "notes_on_the_results": {"notes": ["Within 1.5 eV of the Fermi level the density of states, per eV and atom and averaged over about 0.1 eV, is highest (1.02) at the lower end of that range. Within 1.5 eV of the Fermi level it is lowest (0.22) at the upper end of that range."]}, "run_times": {"this_property": ["Our DFT code, r²SCAN single point with density of states, 2 runs (10 atoms, 324 k-points, 2,023-point k-mesh for the density of states): 25 to 29 s each on 16 vCPUs (AMD EPYC).", "Of these, the runs added for the analysis of the shells (methods run: r²SCAN) used 7.7 vCPU-minutes.", "Of these, the runs added for the analysis of the Fermi level (methods run: r²SCAN) used 6.7 vCPU-minutes.", "A calculation may also rest on runs that weren't added for it."]}}